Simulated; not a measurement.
{"formula": "RhSe2", "space_group": "Pa-3", "property": "relaxed structure and ground state", "method": {"name": "PBEsol", "program": "VASP 6.6.1", "in_general": "The crystal is relaxed with density functional theory in VASP, a plane-wave PAW code, using PBEsol, a GGA functional, with spin. DFT starts from a learned potential's guess (PET-MAD or PET-OMat) where that lies near the starting structure, and from the starting structure too where the guess goes far. A few collinear magnetic orders are tried wherever a moment survives, and the relaxation keeps the starting symmetry unless such an order lowers it. All this is at 0 K, for perfectly ordered crystals, without zero-point energy, spin–orbit coupling, a Hubbard U or long-range dispersion forces. VASP gives the energies, forces and stresses, and our own optimiser moves the atoms and the cell, with the stress corrected for the finite cutoff."}, "structure": {"cell": {"a": 5.992}, "sites": [["Rh", "4a", 0, 0, 0], ["Se", "8c", 0.376, 0.376, 0.376]], "relaxed_in": "PBEsol", "starting_structure": "a calculated one from the Materials Project", "before_relaxation": {"space_group": "Pa-3", "cell": {"a": 6.05}, "sites": [["Rh", "4a", 0, 0, 0], ["Se", "8c", 0.3773, 0.3773, 0.3773]]}}, "values": {"volume_Å3_per_atom": 17.93, "density_g_per_cm3": 8.05, "formation_energy_eV_per_atom": -0.459, "band_gap_eV": 0.0, "magnetic_order": "none"}, "notes_on_the_results": {"notes": ["Relaxed RhSe₂: space group Pa-3, 12 atoms in the primitive cell, 17.93 Å³ per atom, 8.05 g/cm³", "Neighbours: Rh has 6 Se at 2.49 Å [RhSe₆ octahedron, angles 85 to 95°]. Se has 3 Rh at 2.49 Å and 1 Se at 2.57 Å.", "Formation energy: −0.459 eV per atom, from fcc Rh (space group Fm-3m) and trigonal Se (space group P3_121).", "Magnetism: no moments. No lower state came from starting with parallel spins.", "Band gap (PBEsol): none, so it is a metal. The density of states at the Fermi level, averaged over about 0.1 eV, is 0.77 per eV per atom."]}, "run_times": {"this_calculation": ["VASP, PBEsol single point, 4 runs (12 atoms): from 19 s (108 k-points, light settings) to 53 s (108 k-points, spin-polarised, light settings) on 16 vCPUs, summing to 2.2 min.", "The learned potential PET-OMat, finite-difference Hessian to precondition DFT's relaxation (12 atoms): 8 s on 4 vCPUs (AMD EPYC).", "VASP, PBEsol relaxation (12 atoms, 5×5×5 k-mesh, 4 steps): 79 s on 16 vCPUs (AMD EPYC).", "VASP, PBEsol single point with band energies (12 atoms, 250 k-points, bands at 48 k-points): 74 s on 16 vCPUs (AMD EPYC).", "Together these used 76 vCPU-minutes."]}}